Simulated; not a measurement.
{"formula": "AgCoF3", "space_group": "R-3c", "property": "magnetic ground state among collinear orders", "method": {"name": "r²SCAN+U (U = 2.3 eV on Co)", "program": "dft", "known_error": "On oxides and halides with a U in our tests, it told rightly whether a magnet has a net moment or is an antiferromagnet in 158 of 184, missed measured ordered moments by 0.3 μB on average, and gave an order to 10 of 11 that really have none. Its competing phases and elements may have used one too. Put on one zero, their energies agreed within 0.13 meV per atom in nine of ten, but about one magnetic run in fifty ended in another state."}, "notes": ["The moments are spins alone, and a site's is that within a sphere whose radius is about 0.4 of its atom's shortest bond.", "In our tests on five chlorides and bromides, the gap in r²SCAN with a U was up to 1.5 eV too narrow. We have tested no fluoride, whose gap may be several eV too narrow."], "caution": "Some of these results are doubtful; see the notes after them.", "structure": {"cell": {"a": 5.689, "c": 13.441}, "sites": [["Ag", "6a", 0, 0, 0.25], ["Co", "6b", 0, 0, 0], ["F", "18e", 0.4185, 0, 0.25]], "relaxed_in": "r²SCAN+U (U = 2.3 eV on Co)", "starting_structure": "a calculated one from the Alexandria database"}, "values": {"magnetic_order": "antiferromagnetic", "kind_of_order_is_decided_in_this_method": true, "net_moment_μB_per_formula_unit": 0.0, "site_moments_μB": {"Co": [2.64, -2.64]}, "list_of_orders": [{"order": "the ground state's order (spins opposed in all of the Co–Co pairs at 3.98 Å and none at 5.56 Å)", "energy_meV_per_magnetic_atom": -34}, {"order": "spins opposed in 2/3 of the Co–Co pairs at 3.98 Å and 2/3 at 5.56 Å", "energy_meV_per_magnetic_atom": -23}, {"order": "spins opposed in half of the Co–Co pairs at 3.98 Å and all at 5.56 Å", "energy_meV_per_magnetic_atom": -17.3}, {"order": "spins opposed in half of the Co–Co pairs at 3.98 Å and 1/3 at 5.56 Å", "energy_meV_per_magnetic_atom": -17.2}, {"order": "parallel spins", "energy_meV_per_magnetic_atom": 0}]}, "ground_state": {"method": "r²SCAN+U", "program": "dft", "energy_above_hull_meV_per_atom": 0}, "notes_on_the_results": {"notes": ["By their coarse meshes of k-points, the list's energies can be several meV off.", "Spins are opposed in all of the Co–Co pairs at 3.98 Å and in none at 5.56 Å. The spins form alternating (101) layers, 2.3 Å apart. The pairs that F bridges at over 140° are Co–F–Co at 3.98 Å (154°), all opposed.", "This is the lowest state found from eight collinear starts. The list's distances and energies, per Co, are from rougher runs with fewer k-points, on the structure relaxed from parallel spins. With the full k-points, and relaxed only where that promised a gain, this state lies 34 meV per Co below parallel spins. Relaxing this order promised next to no gain, so its structure is the one to which the parallel start relaxed. The list leaves out further states, from −11.7 up.", "The electrons with a U may settle in several states, and this is the lowest that a search found in this cell."]}}